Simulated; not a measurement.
{"formula": "CsFe(SO4)2", "space_group": "P-3m1", "property": "altermagnetism and spin splitting", "method": {"name": "r²SCAN+U (U = 2.5 eV on Fe)", "program": "dft", "known_error": "Its classing of a given order agreed with a second analysis for all 137 antiferromagnets in our tests, so it is as sure as the calculated order and structure."}, "notes": ["These values belong to the calculated collinear order, which may well not be the real one, and another order would have others.", "The remaining notes are on the crystal's structure and ground state.", "In our tests on oxides, the gap in r²SCAN with a U missed measured ones by 0.5 eV on average, and was about as often too wide as too narrow.", "r²SCAN+U can choose the wrong magnetic order, or give one to a crystal that really has none."], "caution": "The crystal's structure or ground state is in some doubt; see the notes after the results.", "structure": {"cell": {"a": 5.165, "c": 8.5}, "sites": [["Cs", "1a", 0, 0, 0], ["Fe", "1b", 0, 0, 0.5], ["S", "2d", "1/3", "2/3", 0.3003], ["O", "2d", "1/3", "2/3", 0.1296], ["O", "6i", 0.1775, 0.8225, 0.3588]], "relaxed_in": "r²SCAN+U (U = 2.5 eV on Fe)", "starting_structure": "a calculated one from the Materials Cloud three-dimensional crystals database, as copied in the data set Massive Atomic Diversity"}, "values": {"is_altermagnet": false, "largest_spin_moment_within_a_sphere_μB": 4.08}, "ground_state": {"method": "r²SCAN+U", "program": "dft", "energy_above_hull_meV_per_atom": 28, "magnetic_order": "antiferromagnetic"}, "notes_on_the_results": {"notes": ["In the calculated order, spins are opposed in 2/3 of the Fe–Fe pairs at 5.16 Å. The real crystal's pattern can be another.", "It isn't an altermagnet, since a translation takes one spin's atoms to the other's, which makes the two spins' bands the same at every k-point. None of the orders that were searched is one.", "The remaining notes are on the crystal's structure and ground state.", "The crystal lies 28 meV per atom above another structure of this formula, one from the Materials Project in space group P-3.", "A non-collinear magnetic order, of which none was calculated, is likely to be lower."]}}